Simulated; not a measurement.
{"formula": "BaGaSnH", "space_group": "P3m1", "property": "electronic permittivity and Born charges", "method": {"name": "HSE06 perturbation theory, with the ions held, on the structure from r²SCAN", "program": "dft", "known_error": "In our tests of HSE06 on 19 crystals without moments, the electronic permittivity was typically 2% from the measured one, and at worst 35% too low."}, "notes": ["The indices and the reflectance, at normal incidence, hold well below the gap and above the vibrations, and the polarisability is by Clausius and Mossotti's relation. A single permittivity is a mean over directions, and the single index and the reflectance follow from the mean electronic permittivity. The principal indices are listed lowest first, and the birefringence is their spread.", "Tensors have x along a and y in the plane of a and b, and a Born tensor is that of the atom at its site's listed position, with a row for each direction of the field.", "The structure's stability wasn't tested in HSE06.", "The values leave out spin–orbit coupling.", "The remaining notes are on the crystal's structure and ground state.", "With spin–orbit coupling a gap in r²SCAN is usually too narrow, so it needn't be nearer the real one than the gap without."], "caution": "Some of these results are doubtful; see the notes after them.", "values": {"electronic_permittivity": 14.5, "refractive_index": 3.81, "principal_refractive_indices": [3.169, 4.095, 4.095], "birefringence": 0.926, "reflectance_below_the_gap": 0.341, "electronic_polarisability_Å3_per_formula_unit": 19.0, "electronic_permittivity_tensor": [[16.8, 0, 0], [0, 16.8, 0], [0, 0, 10.0]], "born_charges_e": [{"site": "Ba", "mean": 2.3, "tensor": [[2.1, 0, 0], [0, 2.1, 0], [0, 0, 2.71]]}, {"site": "Ga", "mean": 1.18, "tensor": [[1.43, 0, 0], [0, 1.43, 0], [0, 0, 0.69]]}, {"site": "Sn", "mean": -1.86, "tensor": [[-2.02, 0, 0], [0, -2.02, 0], [0, 0, -1.55]]}, {"site": "H", "mean": -1.62, "tensor": [[-1.51, 0, 0], [0, -1.51, 0], [0, 0, -1.85]]}]}, "structure": {"cell": {"a": 4.561, "c": 5.387}, "sites": [["Ba", "1a", 0, 0, 0], ["Ga", "1b", "1/3", "2/3", 0.4172], ["Sn", "1c", "2/3", "1/3", 0.5419], ["H", "1b", "1/3", "2/3", 0.0985]], "relaxed_in": "r²SCAN", "starting_structure": "a calculated one from the Materials Project"}, "ground_state": {"method": "r²SCAN", "program": "dft", "energy_above_hull_meV_per_atom": 0, "magnetic_order": "none"}, "notes_on_the_results": {"notes": ["Where the gap without exact exchange is narrow or closed, as it is here, HSE06's electronic permittivity can be far off.", "The remaining notes are on the crystal's structure and ground state.", "At its size, the gap in r²SCAN is typically 20 to 40% too narrow, by our tests, and can be under half the real one."]}, "run_times": {"this_property": ["HSE06 single point (4 atoms, 100 k-points): 9 s on 16 vCPUs (AMD EPYC).", "HSE06 DFPT permittivity and Born charges with their ground state (4 atoms, 100 k-points, 2,592-point non-uniform k-mesh for the field's response in a reduced basis, 3×3×3 k-mesh for the exact exchange in that response): 7.9 min on 32 vCPUs (AMD EPYC).", "Together these used 4.3 vCPU-hours."]}}